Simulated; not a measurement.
{"film": "amorphous Ga–Zn oxide (Ga:Zn = 2:1)", "defect": "one added H", "method": "Plane-wave PAW DFT in VASP 6.6.1, with the potentials In_d, Ga_d_GW, Zn, O and H, at 450 eV, in a periodic amorphous cell of about 72 metal atoms, made self-consistent at the one k-point (¼, ¼, ¼). Each run begins with a rough one in PBEsol, which in a charged cell gives a BRMIX warning, as it starts from neutral atoms. Every run is a single point at a structure that r²SCAN relaxed in our DFT code, in a cell that a learned potential had quenched. A defect's structure is a minimum from a search about one site. It needn't be the lowest there, nor its charge the stable one. The cell has one defect for about 100 O, and a uniform background cancels any charge. Its O are matched to the perfect film's by the least movement, which also names any vacant site, and a distance from the defect is from the nearest of that site and its H. The O K edge is the absorption of X-rays by one O's 1s electron, in the dipole approximation, as the mean of three polarisations. The cell is made self-consistent, without spin, with a whole 1s electron or half of one taken from that O and from the cell, in the meta-GGA r²SCAN or LAK. With that density held, the empty levels are found at four special k-points. A line's energy is its level, plus the cost in total energy of the whole hole in the same functional, plus one constant for each method, which puts crystalline ZnO's highest peak at 537.6 eV, the median of seven published spectra, which span 1.1 eV. Lines are Gaussians, 1 eV wide at half height, and there are no vibrations or excitations of a second electron. Everything is for 528 to 548 eV. The edge is where the cross-section first reaches 0.25 Mb, the mean energy is weighted by it, and a peak is a maximum that stands out by 3% of the highest. An initial-state shift is the depth of r²SCAN's 1s level with no hole, less the mean in the perfect cell. For that, the levels of the half of the atoms that lie furthest from the defect are aligned with the perfect cell's. The O is the hydroxyl's, or at a vacancy the one within 4 Å whose level the vacancy changes most, up or down. It's compared with the O at the same site of the perfect film. A film's spectrum would be the mean over all its O. The initial-state shifts aren't corrected for the charged defect's periodic images or background. In, Ga and Zn count as bonded to O within 2.65, 2.35 and 2.5 Å, and to H within 2.45, 2.2 and 2.25, and H to O within 1.3.", "film's_making": "The film is modelled by 8 cubic, periodic and stoichiometric cells of 168 atoms, with no surface and no hydrogen of their own. A learned potential cooled each from a melt, at 10 K/ps from 1,900 to 700 K, at no pressure. r²SCAN relaxed the cells to zero pressure, though a cube keeps a shear stress of about 1 GPa, and aged them: it put a vacancy (neutral, and +2) or a proton at each O, or a hydride beside each metal atom, relaxed, undid that and relaxed again, and kept any form that was over 0.04 eV lower with no O–O or metal–metal bond. A wider search can still find lower ones. A sputtered or ALD film isn't made so, and its structure may differ.", "known_errors": "At three sites in r²SCAN with a whole hole, a 3×3×3 mesh in place of the four k-points changed the cross-section by 1% on average, and moved the edge and peaks by at most 0.1 eV, though a faint peak can come or go. No larger cell was tried, and no second code has repeated a spectrum.", "lab_check": "Six measured peaks of crystalline β-Ga₂O₃, In₂O₃ and Mg(OH)₂ were compared with our nearest ones. On the scale that we had fixed beforehand, from the highest peaks of ZnO and MgO, r²SCAN's with a whole hole were 1.0 eV off on average, or 30% of the peaks' spacing, which misses our bar of 15%. That matched different peaks of MgO, so after seeing the spectra we set the scale here on ZnO alone. On it the miss is 0.5 eV (15%) with a whole hole in either functional, which is no fresh test. Half a hole does as well on the oxides, but gives no separate first peak in the hydroxide. The heights weren't checked, and we found no measured spectrum of a film like these or of a defect.", "series": "O K edges: added H atoms in amorphous Ga–Zn oxide (Ga:Zn = 2:1)", "cell": {"name": "cell 5, site 118", "atoms_with_no_defect": "Ga48 Zn24 O96", "side_Å": 12.79, "film's_density_g/cm³": 5.08}, "charge": "+1", "hydrogen_is": "a hydroxyl", "atoms_within_4_Å_of_the_defect_or_described_below,_by_their_numbers_in_this_cell,_xyz_in_Å": "H 168: 0.00 0.00 0.00; O 75: -0.14 0.93 0.28; O 96: -0.21 -1.59 -0.63; Ga 6: 0.93 2.01 -0.88; Ga 9: -2.01 -1.28 -0.61; Zn 61: 0.33 1.22 2.13; Ga 33: 1.43 -2.19 0.11; O 106: 2.50 1.15 -0.29; O 99: 1.93 -1.24 1.55; O 81: -0.58 -0.41 2.78; O 116: -2.61 0.41 -1.21; O 134: 1.15 1.17 -2.53; O 112: -0.66 3.05 -1.01; O 118: 2.17 -1.93 -1.55; O 86: -2.73 -1.74 1.04; Ga 29: 0.54 -2.37 -2.44; Ga 12: -2.38 -0.61 2.44; Zn 60: -1.87 1.82 -2.29; Ga 32: 0.81 -1.60 3.00; Zn 54: 2.92 0.08 -2.01; Ga 3: 3.31 0.40 1.23; O 145: -0.92 -1.36 -3.23; O 149: 2.18 1.32 2.61; Ga 11: -1.66 3.26 0.56; O 90: -0.86 2.87 2.21", "about_this_form": ["The film doesn't go back once this defect is undone, so its changes include a lasting rearrangement."], "O": "atom 75", "is": "a hydroxyl's O", "neighbours_(and_how_many_O_each_metal_has)": "Ga at 1.91 Å (5 O), Zn at 1.93 Å (4 O); H at 0.984 Å", "from_the_defect_Å": 0.98, "in_the_perfect_film": "Zn at 1.86 Å (4 O), Ga at 1.89 Å (5 O), Ga at 1.92 Å (5 O)", "moved_from_there_Å": 0.32, "initial-state_shift_in_r²SCAN_eV": -0.08, "of_which_the_change_from_the_perfect_film_eV": 0.13, "absorption_in_the_perfect_film": {"cross-section_in_Mb_at_every_0.5_eV_from_528_eV": {"r²SCAN, whole hole": "0.00 0.00 0.00 0.00 0.00 0.00 0.01 0.03 0.09 0.23 0.46 0.69 0.95 1.26 1.30 0.95 0.75 0.71 0.82 0.87 0.78 0.65 0.60 0.61 0.55 0.48 0.45 0.44 0.42 0.39 0.37 0.39 0.44 0.46 0.41 0.37 0.35 0.36 0.42 0.46 0.45", "r²SCAN, half a hole": "0.00 0.00 0.00 0.00 0.00 0.00 0.02 0.05 0.11 0.23 0.38 0.56 0.72 1.03 1.31 1.16 0.90 0.87 1.00 1.08 0.99 0.79 0.76 0.78 0.72 0.65 0.62 0.57 0.51 0.46 0.44 0.48 0.54 0.54 0.49 0.43 0.40 0.44 0.49 0.51 0.47", "LAK, whole hole": "0.00 0.00 0.00 0.00 0.00 0.00 0.01 0.04 0.12 0.28 0.48 0.67 0.91 1.22 1.22 0.92 0.76 0.73 0.82 0.82 0.71 0.59 0.56 0.59 0.53 0.46 0.44 0.43 0.42 0.40 0.38 0.39 0.44 0.44 0.38 0.36 0.35 0.36 0.42 0.44 0.44"}, "peaks_in_eV_(and_Mb)": {"r²SCAN, whole hole": "534.8 (1.35), 537.4 (0.88), 544.3 (0.46)", "r²SCAN, half a hole": "535.0 (1.32), 537.5 (1.08), 544.2 (0.55)", "LAK, whole hole": "534.7 (1.28), 537.2 (0.84), 544.2 (0.45)"}, "edge_eV": {"r²SCAN, whole hole": 532.54, "r²SCAN, half a hole": 532.58, "LAK, whole hole": 532.43}, "mean_energy_eV": {"r²SCAN, whole hole": 538.86, "r²SCAN, half a hole": 539.2, "LAK, whole hole": 538.85}}, "absorption_with_the_defect": {"cross-section_in_Mb_at_every_0.5_eV_from_528_eV": {"r²SCAN, whole hole": "0.00 0.00 0.00 0.00 0.00 0.00 0.00 0.00 0.00 0.02 0.07 0.16 0.29 0.44 0.57 0.67 0.85 1.12 1.25 1.24 1.19 1.09 0.94 0.81 0.81 0.85 0.71 0.62 0.63 0.74 0.74 0.58 0.45 0.38 0.36 0.41 0.45 0.47 0.46 0.40 0.37", "r²SCAN, half a hole": "0.00 0.00 0.00 0.00 0.00 0.00 0.00 0.00 0.02 0.04 0.09 0.15 0.23 0.34 0.45 0.56 0.64 0.67 0.78 0.96 1.09 1.11 0.99 0.83 0.92 1.09 1.04 0.90 0.97 1.13 1.04 0.82 0.61 0.52 0.53 0.56 0.58 0.59 0.54 0.48 0.45", "LAK, whole hole": "0.00 0.00 0.00 0.00 0.00 0.00 0.00 0.00 0.00 0.02 0.06 0.16 0.28 0.41 0.54 0.66 0.85 1.11 1.24 1.26 1.20 1.09 0.93 0.76 0.75 0.81 0.70 0.59 0.60 0.69 0.72 0.60 0.47 0.40 0.37 0.40 0.44 0.46 0.45 0.40 0.35"}, "peaks_in_eV_(and_Mb)": {"r²SCAN, whole hole": "537.2 (1.25), 540.4 (0.85), 542.7 (0.76), 546.6 (0.47)", "r²SCAN, half a hole": "538.3 (1.12), 540.6 (1.10), 542.6 (1.13), 546.3 (0.59)", "LAK, whole hole": "537.3 (1.26), 540.5 (0.81), 542.8 (0.73), 546.6 (0.46)"}, "edge_eV": {"r²SCAN, whole hole": 533.85, "r²SCAN, half a hole": 534.1, "LAK, whole hole": 533.9}, "mean_energy_eV": {"r²SCAN, whole hole": 539.96, "r²SCAN, half a hole": 540.74, "LAK, whole hole": 539.97}}, "change_from_the_perfect_film_eV": {"edge": {"r²SCAN, whole hole": 1.31, "r²SCAN, half a hole": 1.52, "LAK, whole hole": 1.47}, "mean energy": {"r²SCAN, whole hole": 1.1, "r²SCAN, half a hole": 1.54, "LAK, whole hole": 1.12}}, "run_times": ["r²SCAN ground state, with core levels and field gradients, in VASP, 2 runs (168 to 169 atoms): 431 to 681 s each on 16 vCPUs (AMD EPYC).", "r²SCAN single point with a core hole, and its absorption at that density, in VASP, 2 runs (168 to 169 atoms): 1,480 to 2,543 s each on 16 vCPUs (AMD EPYC, Intel Xeon).", "r²SCAN single point with half a core hole, and its absorption at that density, in VASP, 2 runs (168 to 169 atoms): 1,319 to 3,240 s each on 16 vCPUs (AMD EPYC).", "LAK single point with a core hole, and its absorption at that density, in VASP, 2 runs (168 to 169 atoms): 1,694 to 3,363 s each on 16 vCPUs (AMD EPYC).", "LAK ground state, with core levels and field gradients, in VASP, 2 runs (168 to 169 atoms): 793 to 919 s each on 16 vCPUs (AMD EPYC)."]}